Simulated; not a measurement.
{"formula": "Rb2KNa3Br6", "space_group": "C2/m", "property": "spin–orbit splittings at the band edges", "method": {"name": "r²SCAN with spin–orbit coupling", "program": "dft", "known_error": "In our tests on 11 semiconductors with no atom heavier than tellurium, r²SCAN's split-off energies were typically 5% under the measured ones (in Carrier and Wei, arXiv:cond-mat/0403409), while its gaps are usually too narrow, and its spin splittings have had only one test against measurement (Sakano et al., arXiv:1205.3005)."}, "notes": ["The bands, and so the gap, were made self-consistent with spin–orbit coupling, with no atom moved.", "The crystal has an inversion, which with time reversal keeps every level twofold, so no band's spins are split.", "The remaining notes are on the crystal's structure and ground state.", "The gap of a halide in r²SCAN+rVV10 is typically 25 to 35% too narrow, by our tests."], "caution": "Some of these results are doubtful; see the notes after them.", "structure": {"cell": {"a": 19.609, "b": 4.424, "c": 9.034, "beta": 104.75}, "sites": [["Rb", "4i", 0.3331, 0, 0.6666], ["K", "2a", 0, 0, 0], ["Na", "2c", 0, 0, 0.5], ["Na", "4i", 0.3336, 0, 0.1645], ["Br", "4i", 0.1572, 0, 0.606], ["Br", "4i", 0.1724, 0, 0.0604], ["Br", "4i", 0.4919, 0, 0.2617]], "relaxed_in": "r²SCAN+rVV10", "starting_structure": "a calculated one from the Alexandria database"}, "values": {"r²SCAN_gap_without_the_coupling_eV": 4.9, "r²SCAN_gap_with_the_coupling_eV": 4.75, "valence_top_at": "Γ", "conduction_bottom_at": "Γ", "valence_spin_splitting_meV": 0, "valence_spin_splitting_coefficient_α_eV_Å": 0, "conduction_spin_splitting_meV": 0, "conduction_spin_splitting_coefficient_α_eV_Å": 0}, "ground_state": {"method": "r²SCAN+rVV10", "program": "dft", "energy_above_hull_meV_per_atom": 26, "magnetic_order": "none"}, "notes_on_the_results": {"notes": ["Without the coupling, the valence edge at Γ has three levels within 24 meV. With it, the second pair of levels there lies 15 meV lower than the first, and the third 227 meV lower. The closest fit to one threefold level has a split-off energy of 219 meV. That doesn't count as a value, since without the coupling another level lies only 179 meV beyond them, and may be among those pairs.", "Without the coupling, the conduction edge isn't a threefold level that lies clear of the other bands, so it gets no split-off energy."]}, "run_times": {"this_property": ["r²SCAN single point, 2 runs (12 atoms): 11 s (24 k-points) and 37 s (108 k-points) on 4 vCPUs (Intel Xeon).", "r²SCAN single point with band energies (12 atoms, 24 k-points, bands at 64 k-points): 10 s on 16 vCPUs (Intel Xeon).", "r²SCAN single point with band energies (12 atoms, 24 k-points, bands at 5 k-points): 8 s on 4 vCPUs (Intel Xeon).", "r²SCAN+SOC single point with band energies (12 atoms, 24 k-points, with a search for the band edges over many further k-points): 16 s on 16 vCPUs (Intel Xeon).", "Together these used 11 vCPU-minutes."]}}